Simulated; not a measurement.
{"formula": "V4O7F5", "space_group": "P1", "property": "relaxed structure and formation energy", "method": {"name": "r²SCAN+U (U = 1 eV on V)", "program": "dft", "known_error": "On oxides and halides with a U in our tests, it missed measured formation enthalpies by 0.03 eV per atom and volumes by 1% on average. Its competing phases and elements may have used any of our builds. Put on one zero, their energies agreed within 0.13 meV per atom in nine of ten, but about one magnetic run in fifty ended in another state."}, "notes": ["The hull is built from a list of measured and predicted phases of these elements, in the same method. Most of those were relaxed by a learned potential and then loosely by DFT, which in a few left the potential's cell as it was.", "The energies of the metals with a U, and of O₂, F₂ and Cl₂, each have a shift that is fitted to measured formation enthalpies.", "In our tests on fluorides of Cr and Co, the method favoured the metal's higher valence by about 0.2 eV per metal atom, which bears on the energy above the hull.", "A label such as V1 counts that element's sites, in the structure's order.", "The formation energy is relative to V's fitted energy, O₂'s fitted energy and F₂'s fitted energy.", "Its gap is called direct or indirect in the zone of the magnetic cell, which is twice as large as the crystal's primitive cell and folds its bands.", "In our tests on six oxides and oxyhalides of Ti or V with one d electron, the gap in r²SCAN with a U was 0.1 to 0.7 eV too narrow in three, but about 0.8 too wide in the three whose measured gaps are only 0.1 to 0.2 eV.", "r²SCAN+U can choose the wrong magnetic order, or give one to a crystal that really has none.", "A U can give moments to a compound with one d electron that really has none, as it does the metal SrVO₃, and VO₂, whose ions really pair."], "caution": "Some of these results are doubtful; see the notes after them.", "values": {"formation_energy_eV_per_atom": -2.557, "energy_above_hull_meV_per_atom": 17, "band_gap_eV": 1.41, "gap_is_direct": true, "least_direct_gap_eV": 1.41, "density_g_per_cm3": 3.52, "volume_Å3_per_atom": 12.12, "magnetic_order": "antiferromagnetic", "kind_of_order_is_decided_in_this_method": true, "net_moment_μB_per_formula_unit": 0.0, "dimensions_of_bonding": 3, "is_polar": true, "nearest_neighbours_Å": {"V–O": 1.62, "V–F": 1.84}, "neighbours": {"V1": "4 O (2 at 1.64 to 1.67 and 2 at 2.11 to 2.14 Å) and 2 F at 1.84 and 1.91 Å [VO₄F₂ octahedron, uneven bonds, angles 79 to 103°]", "V2": "4 O (2 at 1.62 to 1.67 and 2 at 1.92 to 2.10 Å) and 2 F at 1.85 and 2.16 Å [VO₄F₂ octahedron, uneven bonds, angles 77 to 104°]", "V3": "3 O (2 at 1.63 and 1 at 1.89 Å, the nearest two 104° apart) and 3 F (1 at 1.94, 1 at 2.07 and 1 at 2.17 Å) [VO₃F₃ octahedron, uneven bonds, angles 75 to 104°]", "V4": "3 O (1 at 1.62, 1 at 1.96 and 1 at 2.10 Å) and 3 F (1 at 1.90, 1 at 1.95 and 1 at 1.96 Å) [VO₃F₃ octahedron, uneven bonds, angles 82 to 99°]", "O1, O2, O3, O4, O5 and O7": "2 V (1 at 1.62 to 1.67 and 1 at 1.92 to 2.14 Å) (147 to 162° apart)", "O6": "2 V at 1.67 and 1.89 Å (145° apart)", "F1, F2 and F4": "2 V at 1.90 to 2.07 Å (139 to 152° apart)", "F3 and F5": "2 V (1 at 1.84 to 1.85 and 1 at 2.16 to 2.17 Å) (150 to 151° apart)"}, "shortest_distances_of_other_pairs_Å": {"V–V": 3.4}, "lowest_mixture_of_other_formulas": [{"formula": "V2O3F4", "space_group": "C2/c", "share_of_atoms": 0.422, "formation_energy_eV_per_atom": -2.61, "structure_is_from": "our own calculations"}, {"formula": "V2O5", "space_group": "P4/n", "share_of_atoms": 0.328, "formation_energy_eV_per_atom": -2.296, "structure_is_from": "our own calculations"}, {"formula": "VOF2", "space_group": "Cc", "share_of_atoms": 0.25, "formation_energy_eV_per_atom": -2.88, "structure_is_from": "our own calculations"}], "energy_above_that_mixture_meV_per_atom": 17}, "structure": {"cell": {"a": 5.091, "b": 5.256, "c": 8.729, "alpha": 73.72, "beta": 89.47, "gamma": 61.03}, "sites": [["V", "1a", 0, 0, 0], ["V", "1a", 0.1952, 0.4976, 0.7478], ["V", "1a", 0.5177, 0.9959, 0.5021], ["V", "1a", 0.771, 0.4743, 0.2517], ["O", "1a", 0.047, 0.6886, 0.873], ["O", "1a", 0.0916, 0.1857, 0.8403], ["O", "1a", 0.4696, 0.18, 0.6319], ["O", "1a", 0.5851, 0.1933, 0.3425], ["O", "1a", 0.9164, 0.6867, 0.1732], ["O", "1a", 0.9252, 0.6857, 0.5861], ["O", "1a", 0.9575, 0.1927, 0.1254], ["F", "1a", 0.0856, 0.1818, 0.4356], ["F", "1a", 0.4104, 0.6896, 0.0861], ["F", "1a", 0.4362, 0.6675, 0.6795], ["F", "1a", 0.5273, 0.6989, 0.3853], ["F", "1a", 0.5924, 0.1772, 0.9278]], "relaxed_in": "r²SCAN+U (U = 1 eV on V)", "before_relaxation": {"source": "a calculated one from the Materials Project", "space_group": "P1", "cell": {"a": 5.081, "b": 5.227, "c": 8.669, "alpha": 74.14, "beta": 89.53, "gamma": 60.99}, "sites": [["V", "1a", 0, 0, 0], ["V", "1a", 0.1989, 0.4978, 0.7498], ["V", "1a", 0.521, 0.9949, 0.5038], ["V", "1a", 0.7759, 0.4719, 0.2521], ["O", "1a", 0.0403, 0.6977, 0.8756], ["O", "1a", 0.091, 0.1907, 0.839], ["O", "1a", 0.4747, 0.1858, 0.6346], ["O", "1a", 0.5838, 0.1962, 0.341], ["O", "1a", 0.9178, 0.6941, 0.1774], ["O", "1a", 0.929, 0.6885, 0.5846], ["O", "1a", 0.956, 0.2032, 0.128], ["F", "1a", 0.0836, 0.1865, 0.4388], ["F", "1a", 0.4151, 0.6941, 0.087], ["F", "1a", 0.4377, 0.6757, 0.683], ["F", "1a", 0.5251, 0.6989, 0.3872], ["F", "1a", 0.5848, 0.1877, 0.9314]]}}, "notes_on_the_results": {"notes": ["DFT reaches this structure both by itself and after a learned potential has taken the relaxation's first steps. No distortion of lower symmetry was looked for, except any that an order of spins or orbitals brings, so the crystal may be unstable against one.", "Through their 4 O and 2 F, V1 and V2 each share corners with 6 V (V–O/F–V 145 to 162°). Through their 3 O and 3 F, V3 and V4 each share corners with 6 V (V–O/F–V 139 to 162°).", "Another structure of this formula, one from the Materials Project in space group P1 too but with its atoms arranged differently, lies 6 meV per atom below the crystal. That structure has a formation energy of −2.564 eV per atom and 12.3 Å³ per atom, and is listed with 16 atoms in its primitive cell. On its own mesh of k-points, that structure's gap is 0.8 eV in r²SCAN+U (a full calculation may find another magnetic order, and a gap that differs by about 1 eV).", "The V₂O₅ in the mixture lies 11 meV per atom below a measured form, which is in space group Pmmn (COD 2020756).", "Occupations of the d shells' natural orbitals, out of 1 for each spin, with U = 1 eV on V: V1, majority 0.38, 0.36, 0.33, 0.29, 0.26 and minority 0.37, 0.31, 0.29, 0.27, 0.23; V2, 0.38, 0.33, 0.31, 0.29, 0.26 in both spins; V3, 0.38, 0.34, 0.31, 0.29, 0.26 in both spins; V4, majority 0.94, 0.36, 0.30, 0.28, 0.20 and minority 0.31, 0.22, 0.21, 0.20, 0.08.", "The electrons with a U may settle in several states, and this is the lowest that a search found in this cell."]}, "run_times": {"relaxation_and_ground_state": ["The learned potential PET-OMat, first guess at the structure, which DFT may not use (16 atoms): 11 s on 4 vCPUs (AMD EPYC).", "r²SCAN+U single point, 21 runs: from 10 s (32 atoms, 16 k-points, spin-polarised, light settings) to 57 s (32 atoms, 112 k-points, spin-polarised) on 16 vCPUs (AMD EPYC), summing to 7.2 min.", "r²SCAN+U single point (16 atoms, 60 k-points, light settings): 12 s on 4 vCPUs (AMD EPYC).", "r²SCAN+U search for the lowest filling of the orbitals, 3 runs (spin-polarised, light settings): from 19 s (16 atoms, 18 k-points) to 28 s (32 atoms, 8 k-points) on 4 vCPUs (AMD EPYC), summing to 73 s.", "r²SCAN+U relaxation, 4 runs (16 atoms): from 15 s (32 k-points, spin-polarised, 7 steps) to 31 s (60 k-points, spin-polarised, 9 steps) on 16 vCPUs (AMD EPYC), summing to 84 s.", "r²SCAN+U single point with band energies, 2 runs (32 atoms, 112 k-points, spin-polarised): 68 s (bands at 22 k-points) and 78 s (bands at 69 k-points) on 16 vCPUs (AMD EPYC).", "Together these used 3.0 vCPU-hours."]}}